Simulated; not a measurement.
{"formula": "ScTaN2", "space_group": "P6_3/mmc", "property": "orbital make-up of the electronic states", "method": {"name": "r²SCAN, with Löwdin's projections of the states", "program": "our DFT code", "known_error": "In our tests on 61 crystals, our DFT code and VASP agreed within 0.05 eV on a centre and 1 point on a share nine times in ten, but another choice of orbitals often changes a share by 10 to 60% of itself, and typically moves a centre by 0.1 eV, or by 0.3 for an early metal's d and 0.7 for a metal's p."}, "notes": ["Our DFT code projects the states on free atoms' orbitals, made orthogonal by Löwdin's method, and our own script averages over energy, so counts and shares are approximate.", "A shell's centre is the mean energy of the middle 80% of its filled states, over all its element's atoms, and its marks are the means around their 10% and 90% points. Its count includes its share of the bonds, so a formally empty shell has one too.", "What a shell has below the lowest energy that is counted, as in the 2s bands of N, O and F, is left out, so its count can be short.", "Energies are from the Fermi level, and states are counted down to −12 eV. A shell may have gaps between its marks, so its centre is a mean and needn't be a level. Weight in a distant band can pull a mark far out, and the centre too.", "Densities of states are of both spins, and are converged to about 5%, except beside narrow peaks and in dips. Those at the Fermi level are averaged over about 0.1 eV, so beside a steep edge they take in its tail.", "The rest of the states lies in shells that aren't named, such as most elements' outer s, or in no orbital, as between the atoms. Most metals' empty p shells aren't projected on, so their neighbours' counts and shares take in part of that weight.", "The d shell of Sc is wide enough to take in part of the neighbours' states, so its weight in the filled states and at the Fermi level can be too high.", "These states are calculated without spin–orbit coupling, which would split Ta 5d."], "caution": "The crystal's structure or ground state is in some doubt; see the notes after the results.", "values": {"filled_shells": {"Sc 3d": {"electrons_per_atom": 1.5, "centre_eV": -5.22, "lower_mark_eV": -7.4, "upper_mark_eV": -2.1}, "Ta 5d": {"electrons_per_atom": 3.3, "centre_eV": -4.39, "lower_mark_eV": -7.4, "upper_mark_eV": -1.3}, "N 2p": {"electrons_per_atom": 4.2, "centre_eV": -5.7, "lower_mark_eV": -7.5, "upper_mark_eV": -3.9}}, "states_at_the_fermi_level_per_eV_per_atom": 0.007, "mean_states_per_eV_per_atom_in_ranges_from_the_fermi_level": {"−1.5 to 0 eV": 0.11, "−0.3 to 0 eV": 0.003, "0 to 0.3 eV": 0.04, "0 to 1.5 eV": 0.36}, "shares_at_the_fermi_level_percent": {"Sc 3d": 69, "N 2p": 16, "Ta 5d": 9, "the rest": 6}, "states_at_the_fermi_level_per_eV_per_atom_of_its_element": {"Sc 3d": 0.018, "Ta 5d": 0.002, "N 2p": 0.002}}, "structure": {"cell": {"a": 3.058, "c": 10.591}, "sites": [["Sc", "2a", 0, 0, 0], ["Ta", "2c", "1/3", "2/3", 0.25], ["N", "4f", "1/3", "2/3", 0.6241]], "relaxed_in": "r²SCAN", "starting_structure": "a calculated one from the Materials Project"}, "ground_state": {"method": "r²SCAN", "program": "our DFT code", "energy_above_hull_meV_per_atom": 0, "magnetic_order": "none"}, "notes_on_the_results": {"notes": ["Within 1.5 eV of the Fermi level the density of states, per eV and atom and averaged over about 0.1 eV, is highest (0.63) at +1.20 eV. Within 1.5 eV of the Fermi level it is lowest (0.003) at −0.10 eV.", "The remaining notes are on the crystal's structure and ground state.", "The ground state's bands, in r²SCAN, touch or overlap only slightly, and that functional can close a real gap."]}, "run_times": {"this_property": ["Our DFT code, r²SCAN single point with density of states (8 atoms, 676 k-points, 4,375-point k-mesh for the density of states): 16 s on 4 vCPUs (AMD EPYC)."]}}